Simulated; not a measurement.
{"formula": "Pb4(BO3)2(SO4)", "space_group": "P2_1/c", "property": "the gap and the moments in a hybrid functional", "method": {"name": "a hybrid functional, starting from the crystal as relaxed in r²SCAN", "program": "dft", "settings": {"hybrid": "PBE0"}, "run_in": "PBE0", "as_run": ["The DFT code calculated the crystal as relaxed in r²SCAN, with no atom moved, in PBE0, which has 25% exact exchange at every range, with the rest of exchange and correlation from PBE."], "in_general": "Bands and any moments are made self-consistent in the hybrid from the ground state's magnetic order, with atoms held and without spin–orbit coupling. The less a crystal screens, the more exact exchange it needs. In our tests against 125 nonmagnetic solids' measured gaps, HSE06 was mostly nearer where PBE0 gave under 5 eV, which averaged 0.5 too wide. PBE0 was nearer above. Beyond 6.5 eV both fell short. The DFT code gives the levels and the moments, and our own scripts find the band edges among them.", "caveats": ["Spin–orbit coupling, which is left out, may narrow this gap. In our tests on 186 insulators with lead, pooled over methods from PBE and r²SCAN to hybrids and G₀W₀, it took 0.3 eV off the gap in the median, and up to 1.4."]}, "notes": ["The DFT code calculated the crystal as relaxed in r²SCAN, with no atom moved, in PBE0, which has 25% exact exchange at every range, with the rest of exchange and correlation from PBE."], "values": {"band_gap_by_PBE0_in_eV": 4.92}, "structure": {"cell": {"a": 6.983, "b": 15.913, "c": 9.572, "beta": 109.64}, "sites": [["Pb", "4e", 0.0023, 0.1816, 0.4241], ["Pb", "4e", 0.138, 0.062, 0.7944], ["Pb", "4e", 0.35, 0.0682, 0.2014], ["Pb", "4e", 0.4535, 0.6718, 0.9118], ["B", "4e", 0.2044, 0.2447, 0.2267], ["B", "4e", 0.267, 0.5025, 1.0003], ["S", "4e", 0.289, 0.6326, 0.5109], ["O", "4e", 0.0594, 0.2015, 0.7439], ["O", "4e", 0.0925, 0.5961, 0.5051], ["O", "4e", 0.1819, 0.5095, 0.8475], ["O", "4e", 0.2316, 0.0676, 0.5736], ["O", "4e", 0.257, 0.2445, 0.1014], ["O", "4e", 0.2835, 0.1828, 0.3337], ["O", "4e", 0.2983, 0.7236, 0.5514], ["O", "4e", 0.3173, 0.624, 0.3649], ["O", "4e", 0.3904, 0.5667, 0.0764], ["O", "4e", 0.4569, 0.5898, 0.6287]], "relaxed_in": "r²SCAN", "starting_structure": "a measured one from the Crystallography Open Database"}, "notes_on_the_results": {"notes": ["Band gap (PBE0): 4.92 eV, indirect, from the zone-boundary point k = (0, 0.5, 0.5) to Γ. The least direct gap is 5.10 eV, at Γ. Spin–orbit coupling, which is left out, may narrow this gap. In our tests on 186 insulators with lead, pooled over methods from PBE and r²SCAN to hybrids and G₀W₀, it took 0.3 eV off the gap in the median, and up to 1.4. r²SCAN's own gap is 3.49 eV, and its least direct gap is 3.62 eV. Here k is in the reciprocal axes of the conventional cell."]}, "run_times": {"this_calculation": ["PBE0 single point with band energies (68 atoms, 6 k-points, bands at 6 k-points): 2.2 min on 32 vCPUs (AMD EPYC)."]}}